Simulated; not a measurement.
{"subject": "Segregation of S in place of Si to the (101) twin boundary of NiSi (MnP type)", "series": ["Guests in place of Si at the (101) twin boundary of NiSi (MnP type), in which the guest changes", "S in place of Si at the grain boundaries of NiSi (MnP type), in which the boundary changes"], "method": "Plane-wave PAW r²SCAN, at a cutoff of 480 eV, with no spin–orbit coupling, zero-point energy or entropy. The periodic cell has 224 sites and one guest for every 1.01 nm² of the boundary, 10.1 Å from its images. Its size is fixed, and its second boundary, whose atoms are held, is 13.3 Å away. The learned potential PET-MAD proposed forms at the boundary from 50 starts. r²SCAN relaxed 9 of those forms, mostly the likeliest to be lowest. The perfect crystal, in a cell of 96 sites, was searched likewise. Throughout, the perfect crystal included, the guest replaces one Si atom. It may prefer another sort of site, which isn't compared here. The boundary has more symmetry than the whole cell, so some of the forms that were relaxed may be near copies. Only the lowest of any that match is listed. A guest beside a vacancy wasn't tried, and a large one may lie lower there. Relaxations ran to 0.015 eV/Å, looser than the program's default, on 4 k-points with a Gaussian smearing of 0.25 eV. Each energy is a single point on 21 k-points, at a smearing of 0.15 eV, with a search for lower electronic states, extrapolated to no smearing. In those the program solves a few k-points and interpolates to the rest, which isn't its default, and the search's trials take a coarser mesh. The other cells' meshes are about as dense. The other methods are such single points on r²SCAN's lowest structures, scaled to their own volume of NiSi: PBEsol (360 eV, lengths × 0.9978) and RPBE (360 eV, lengths × 1.0162). Neighbours are an element's atoms up to 1.25 times as far as its nearest. A segregation energy is a form's energy less that of the guest's lowest form in the perfect crystal, so a negative one means that the boundary binds it. Whether the guest would dissolve or precipitate isn't tested.", "known_errors": "In our tests on 6 cases in conducting compounds, twice the area moved the lowest segregation energy by 0.03 eV on average (3% of the mean size, and at most 0.05 eV), and the change in the work of separation by 0.02 eV on average (2% of the mean size, and at most 0.03 eV). Harder searches on other potentials found a form over 0.05 eV lower, in the bulk or at the boundary, in 1 of 20 random cases, and on the faces in 1 of 20. The wider cells were of NiAl, RuAl and TiN, the searches were in those, ZrN and TaN, and neither had a silicide or an antisite.", "lab_check": "Too few measurements could be compared to pass or fail our segregation energies in conducting compounds. Against the only one, a loosely measured free energy in NiAl, r²SCAN bound the guest too strongly, by 438% of the measured size.", "clean_boundary": {"method": "r²SCAN", "crystal": "MnP type", "disorientation_deg": 85.01, "energy_J_m2": 0.573, "excess_volume_A": 0.15, "work_of_separation_J_m2": 3.5, "roomiest_hole_radius_A": 2.06, "roomiest_hole_radius_in_the_bulk_A": 1.93, "repeat_in_coincidence_cells": 2, "found_by": "A search of 978 trials on interatomic potentials, ranked by the learned PET-MAD, varied the grains' slide, the boundary's number of atoms and its repeat, at the crystal's composition. r²SCAN relaxed the lowest candidates, and this is the lowest of those that ended soundly, or the simplest that ties with it."}, "in_the_perfect_crystal": [{"form": "in place of Si", "r²SCAN": {"site_without_the_guest": {"neighbours": "6 Ni at a mean 2.34 Å and 4 Si at a mean 2.91 Å", "Voronoi_volume_A3": 12.3}, "guest_to_neighbours_A": {"Ni": [2.19, 2.32, 2.33, 2.33, 2.36, 2.36], "Si": [2.75, 2.75, 3.17, 3.28, 3.31, 3.31, 3.35, 3.35, 3.37, 3.37]}, "guest_Voronoi_volume_A3": 12.4, "largest_move_of_the_host_A": 0.08, "guest_Bader_charge_e": -0.65}}], "at_the_boundary": [{"form": "in place of Si, 2.6 Å from the plane", "r²SCAN": {"site_without_the_guest": {"neighbours": "6 Ni at a mean 2.32 Å and 5 Si at a mean 2.94 Å", "Voronoi_volume_A3": 12.1}, "guest_to_neighbours_A": {"Ni": [2.17, 2.28, 2.31, 2.31, 2.32, 2.32], "Si": [2.75, 2.75, 3.18, 3.21, 3.27, 3.34, 3.35, 3.35, 3.35, 3.37]}, "guest_Voronoi_volume_A3": 12.0, "largest_move_of_the_host_A": 0.24, "guest_Bader_charge_e": -0.66, "segregation_energy_eV": -0.32}}, {"form": "in place of Si, 0.2 Å from the plane (the roomiest site)", "r²SCAN": {"site_without_the_guest": {"neighbours": "5 Ni at a mean 2.33 Å and 5 Si at a mean 2.96 Å", "Voronoi_volume_A3": 13.5}, "guest_to_neighbours_A": {"Ni": [2.18, 2.29, 2.29, 2.32, 2.32], "Si": [2.82, 2.82, 3.18, 3.25, 3.25, 3.37, 3.37]}, "guest_Voronoi_volume_A3": 13.2, "largest_move_of_the_host_A": 0.23, "guest_Bader_charge_e": -0.59, "segregation_energy_eV": -0.31}}, {"form": "in place of Si, 1.8 Å from the plane", "r²SCAN": {"site_without_the_guest": {"neighbours": "5 Ni at a mean 2.34 Å and 5 Si at a mean 2.83 Å", "Voronoi_volume_A3": 13.4}, "guest_to_neighbours_A": {"Ni": [2.23, 2.25, 2.27, 2.27, 2.45], "Si": [2.79, 2.8, 2.83, 3.04, 3.28, 3.33, 3.35, 3.38, 3.39]}, "guest_Voronoi_volume_A3": 13.4, "largest_move_of_the_host_A": 0.25, "guest_Bader_charge_e": -0.6, "segregation_energy_eV": -0.25}}, {"form": "in place of Si, 3.3 Å from the plane (the tightest site)", "r²SCAN": {"site_without_the_guest": {"neighbours": "6 Ni at a mean 2.31 Å and 6 Si at a mean 3.03 Å", "Voronoi_volume_A3": 12.0}, "guest_to_neighbours_A": {"Ni": [2.19, 2.24, 2.24, 2.34, 2.34, 2.35], "Si": [2.75, 2.75, 3.14, 3.29, 3.32, 3.33, 3.37, 3.37, 3.41, 3.41]}, "guest_Voronoi_volume_A3": 12.0, "largest_move_of_the_host_A": 0.07, "guest_Bader_charge_e": -0.68, "segregation_energy_eV": -0.21}}], "lowest_form": {"segregation_energy_eV": {"r²SCAN": -0.32, "PBEsol": -0.3, "RPBE": -0.25}, "agreement": "The methods agree on the sign. In r²SCAN, PBEsol and RPBE the boundary binds the guest. They span 0.07 eV, or 22% of the largest."}, "cohesion": {"method": "The cell is parted at the weakest cut that was found for the clean boundary (others may be as weak) by 13 Å of vacuum, with a dipole correction, and relaxed. The change in the work of separation is the guest's energy on the faces less that in its lowest form at the boundary (Rice and Wang's measure), so a positive one strengthens it and a negative one embrittles it. This is ideal brittle parting, with no plasticity, and it matters only as far as the guest gathers there. r²SCAN relaxed 4 of the potential's forms on the faces.", "lab_check": "Too few measurements could be compared to pass or fail our changes to cohesion in conducting compounds. r²SCAN had the right sign for 0 of 2 guests that mechanical tests find to strengthen NiAl's boundaries, or for 2 of 2 with the guest left where the cut finds it. No other compound was checked.", "doubts": ["Some of these results are doubtful; see the notes after them."], "with_the_guest_in_its_lowest_form_on_or_just_under_either_face": {"form": "in the outermost plane of a face that ends in Ni and Si, with one Si site left empty 1.5 Å away", "r²SCAN": {"site_without_the_guest": {"neighbours": "5 Ni at a mean 2.37 Å and 4 Si at a mean 3.03 Å"}, "guest_off_that_site_A": 1.52, "guest_to_neighbours_A": {"Ni": [2.23, 2.23, 2.35], "Si": [2.24]}, "largest_move_of_the_host_A": 0.91, "guest_Bader_charge_e": -0.95, "change_in_work_function_eV": -0.15, "segregation_energy_eV": -2.64}, "change_in_work_of_separation_eV_per_guest": {"r²SCAN": -2.32, "PBEsol": -2.06, "RPBE": -2.23}, "at_this_coverage": {"r²SCAN": {"J_m2": -0.37, "percent_of_the_clean_work": -10.5}}, "agreement": "The methods agree on the sign. In r²SCAN, PBEsol and RPBE it lowers the work of separation of the boundary. They span 0.26 eV, or 11% of the largest."}, "with_the_guest_left_where_that_cut_finds_it": {"form": "in place of Si, 0.7 Å beyond the outermost plane of a face that ends in Ni and Si", "r²SCAN": {"site_without_the_guest": {"neighbours": "5 Ni at a mean 2.36 Å and 4 Si at a mean 2.92 Å"}, "guest_off_that_site_A": 1.26, "guest_to_neighbours_A": {"Ni": [2.17, 2.25, 2.25]}, "largest_move_of_the_host_A": 0.24, "guest_Bader_charge_e": -0.69, "change_in_work_function_eV": 0.16, "segregation_energy_eV": -1.95}, "change_in_work_of_separation_eV_per_guest": {"r²SCAN": -1.63, "PBEsol": -1.33, "RPBE": -1.55}, "at_this_coverage": {"r²SCAN": {"J_m2": -0.26, "percent_of_the_clean_work": -7.4}}, "agreement": "The methods agree on the sign. In r²SCAN, PBEsol and RPBE it lowers the work of this parting, which isn't the easiest. They span 0.30 eV, or 18% of the largest."}, "notes_on_the_results": {"doubts": ["So its faces are metastable, and the value of a guest that disturbs them is unsure by up to about 1.3 eV."]}}, "structure": {"about": "The lowest form at the boundary, relaxed in r²SCAN, in Å, from the guest outwards. The boundary is normal to z.", "cell": [[6.689, 7.559, 0.0], [-6.689, 7.559, 0.0], [0.0, 0.0, 26.658]], "atoms": "S 0.00 0.00 0.00; Ni 0.20 -0.05 2.16; Ni -0.09 2.15 0.76; Ni -1.66 -1.47 0.64; Ni 1.66 -1.49 0.58; Ni -1.61 -0.28 -1.64; Ni 1.63 -0.25 -1.63; Si -1.70 1.98 -0.84; Si 1.75 2.00 -0.73; Si 0.00 -3.11 0.65; Si -1.70 1.39 2.33; Si 0.02 0.34 -3.25; Si -1.64 -2.56 -1.39; Si -3.35 0.01 -0.12; Si 1.71 1.83 2.22; Si 1.65 -2.55 -1.40; Si 3.37 0.00 -0.12; Ni 0.01 -1.92 -2.99; Ni 0.03 3.42 -1.54; Si 1.69 -1.95 2.78; Ni 3.14 -0.09 2.13; Ni 1.68 1.94 -3.02; Ni -3.24 2.18 0.77; Ni -1.64 1.94 -3.06; Si -1.65 -2.50 2.68; Ni -3.55 -0.07 2.13; Ni 3.49 2.18 0.79; Si 0.01 0.73 4.33; Ni 0.02 -4.15 -1.56; Ni -0.10 -1.59 4.19; Si 0.01 4.47 0.66; Si -3.32 -3.06 0.66; Si 3.35 -3.05 0.68; Si -3.31 0.35 -3.17; Si 3.33 0.34 -3.16; Ni 0.24 3.68 2.83; Ni 0.25 -3.85 2.83; Ni -3.32 -1.91 -2.98; Ni 3.35 -1.92 -2.97; Ni -3.38 3.46 -1.54; Ni 3.39 3.45 -1.56; Si 0.02 3.45 -3.82; Ni -1.66 2.34 4.34; Ni 1.70 2.29 4.40; Ni -5.01 -1.51 0.58; Ni -5.02 -0.28 -1.67; Ni 5.04 -1.48 0.67; Ni 5.04 -0.31 -1.66; Si -1.65 -2.20 -4.56; Si 1.68 -2.20 -4.56; Ni 0.02 -0.68 -5.36; Si -1.67 4.99 -1.36; Si 1.70 5.00 -1.40; Ni -0.10 -5.40 0.78; Si -3.33 0.72 4.31; Si 1.69 0.91 -5.16; Si -1.66 0.90 -5.17; Si 3.36 0.71 4.30; Ni -3.21 -1.60 4.19; Ni 3.13 3.71 2.83; Si 0.02 -4.13 -3.83; Si 5.04 1.23 2.29; Ni 3.47 -1.60 4.20; Ni 3.15 -3.87 2.84; Si -5.01 1.82 2.21; Si 1.68 -5.64 -0.73; Si -1.65 5.06 2.69; Si -1.66 -5.67 -0.83; Si -3.34 3.44 -3.81; Si 3.36 3.44 -3.82; Si 1.68 -1.83 5.69; Ni -3.33 -0.68 -5.29; Ni 3.35 -0.68 -5.29; Si 0.02 -3.76 5.07; Si -1.65 -1.86 5.80; Si 0.03 3.80 5.08; Ni 0.01 5.64 -2.97; Ni -1.67 3.17 -5.38; Ni 1.69 3.17 -5.39; Si 1.69 5.61 2.78; Ni 0.03 -0.33 6.52; Ni 1.68 -5.63 -3.03; Ni -1.67 -5.63 -3.06; Si -6.67 0.00 -0.10; Si -1.66 1.23 6.35; Si 1.69 1.23 6.38; Ni -6.44 -0.09 2.14; Ni 0.01 1.53 -6.71; Ni -1.65 -5.24 4.29; Ni 1.68 -5.27 4.40; Si -3.32 -3.76 5.07; Si 3.35 -3.76 5.09; Ni -1.67 -4.40 -5.39; Ni 1.70 -4.40 -5.39; Si -1.66 5.37 -4.54; Si 1.68 5.37 -4.55; Si -5.00 0.90 -5.15; Si 5.03 0.89 -5.17; Ni -0.09 5.96 4.20; Ni -3.34 -0.33 6.52; Ni 3.36 -0.33 6.52; Ni -1.65 -2.18 -6.82; Ni 1.68 -2.18 -6.82; Ni -3.33 1.56 -6.71; Ni 3.36 1.56 -6.71; Ni -1.65 3.49 6.63; Si 0.02 -0.68 -7.66; Ni 1.69 3.52 6.63; Si -5.00 -1.84 5.69; Si 0.01 -7.22 -3.22; Si 0.01 -3.75 -6.96; Si 5.04 -1.87 5.80; Si 0.01 3.82 -6.96; Ni 1.68 -4.04 6.63; Ni -1.65 -4.07 6.62; Si 0.01 -6.85 4.31; Ni 0.01 1.87 7.95; Si 5.04 1.23 6.32; Si -5.00 1.23 6.37; Si -3.33 -0.64 -7.53; Si 3.36 -0.64 -7.52; Ni 1.68 -1.83 8.00; Ni -1.66 -1.83 8.03; Si -1.66 1.26 -8.26; Si 1.68 1.26 -8.26; Si -3.33 -3.74 -7.02; Si 3.36 -3.74 -7.02; Ni 0.02 6.88 -5.35; Si 0.02 -0.33 8.79; Ni -3.33 1.88 7.95; Ni 3.37 1.88 7.95; Ni -1.65 5.38 -6.81; Ni 1.68 5.38 -6.82; Si 0.01 -3.42 8.19; Ni 0.01 -6.03 -6.71; Si 0.02 4.13 8.18; Ni 0.02 2.77 -8.93; Ni -1.78 -0.91 -9.14; Ni 1.82 -0.91 -9.14; Si -3.33 -0.33 8.79; Si 3.36 -0.33 8.78; Si -3.33 -3.42 8.17; Si 3.36 -3.42 8.17; Ni -5.00 -1.84 8.00; Ni 5.03 -1.84 8.03; Si -1.66 -3.23 -9.02; Si 1.69 -3.22 -9.02; Ni 0.02 7.23 6.52; Si -5.01 1.26 -8.26; Si 5.03 1.26 -8.26; Ni 0.01 -5.69 7.95; Si -1.65 1.60 9.52; Si 1.69 1.60 9.52; Ni -3.33 2.73 -9.06; Ni 3.36 2.73 -9.06; Ni 0.02 -4.79 -8.93; Si -1.66 4.33 -9.02; Si 1.69 4.34 -9.02; Si 0.01 6.88 -7.65; Ni -4.87 -0.91 -9.14; Ni 4.90 -0.91 -9.14; Ni -1.66 -0.61 10.36; Ni 1.70 -0.60 10.36; Si 0.02 -0.58 -10.54; Si 1.69 -2.87 10.13; Si -1.65 -2.87 10.14; Ni -1.39 1.34 -10.50; Ni 1.42 1.34 -10.50; Ni 0.02 3.10 10.32; Si -5.01 1.60 9.52; Si 5.04 1.59 9.52; Si -3.33 0.08 -10.63; Si 3.36 0.08 -10.63; Ni 0.02 -4.45 10.32; Ni -3.33 3.10 10.27; Ni 3.36 3.10 10.27; Si 1.69 4.69 10.12; Si -1.65 4.68 10.14; Si 0.02 7.23 8.79; Ni -5.00 -0.61 10.36; Ni 5.03 -0.61 10.36; Ni -1.39 -2.44 -11.19; Ni 1.42 -2.44 -11.19; Si 0.02 3.20 -11.14; Ni -5.27 1.34 -10.50; Ni 5.30 1.34 -10.50; Ni 0.02 -2.25 11.68; Si 0.02 0.04 11.93; Si 0.02 -4.36 -11.14; Ni -1.65 1.60 11.79; Ni 1.68 1.60 11.79; Si -3.33 -3.70 -11.05; Si 3.36 -3.70 -11.05; Ni -3.33 -2.21 11.68; Ni 3.36 -2.21 11.68; Ni -1.39 5.12 -11.19; Ni 1.42 5.12 -11.19; Si -3.33 0.04 11.99; Si 3.36 0.04 11.99; Si 0.02 6.98 -10.54; Si -1.66 0.55 -12.66; Si 1.69 0.56 -12.67; Ni 0.02 -1.01 -12.75; Ni 0.02 5.31 11.68; Ni -5.01 1.60 11.79; Ni 5.04 1.60 11.79; Ni -1.78 2.87 -12.54; Ni 1.82 2.87 -12.54; Si 0.02 3.10 12.62; Ni -3.33 -1.05 -12.62; Ni 3.36 -1.05 -12.62; Si -3.33 3.14 12.50; Si 3.36 3.14 12.50; Si 0.02 -4.45 12.62; Ni -1.78 -4.69 -12.54; Ni 1.82 -4.69 -12.54; Si -1.65 -2.52 13.23; Si 1.68 -2.52 13.23; Si -5.00 0.56 -12.67; Si 5.03 0.55 -12.66; Si 0.01 -7.52 11.93; Si -1.65 5.04 13.23; Si 1.68 5.04 13.23; Ni 0.02 6.55 -12.75"}, "run_times": ["relaxations with the learned potential PET-MAD, which propose the guest's sites, 3 runs (96 to 224 atoms): 58 to 603 s each on 16 vCPUs (AMD EPYC).", "r²SCAN relaxation, 2 runs (96 atoms): 98 to 124 s each on 8 vCPUs (AMD EPYC).", "r²SCAN single point, with a search for lower electronic states, in the DFT code, 2 runs (96 atoms): 336 to 440 s each on 8 vCPUs (AMD EPYC).", "PBEsol stresses of the perfect crystal, for its lattice, in the DFT code (8 atoms): 54 s on 16 vCPUs (AMD EPYC).", "PBEsol single point, with a search for lower electronic states, in the DFT code, 2 runs (96 atoms): 165 to 244 s each on 8 vCPUs (AMD EPYC).", "RPBE stresses of the perfect crystal, for its lattice, in the DFT code (8 atoms): 49 s on 16 vCPUs (AMD EPYC).", "RPBE single point, with a search for lower electronic states, in the DFT code, 2 runs (96 atoms): 156 to 219 s each on 8 vCPUs (AMD EPYC).", "r²SCAN relaxation, 12 runs (224 atoms): 11 to 37 s each on one H200.", "r²SCAN relaxation, 2 runs (224 atoms): 12 to 20 s each on one H100.", "r²SCAN relaxation, 4 runs (224 atoms): 212 to 473 s each on 16 vCPUs (AMD EPYC).", "r²SCAN single point, with a search for lower electronic states, in the DFT code, 11 runs (224 atoms): 49 to 94 s each on one H200.", "PBEsol single point, with a search for lower electronic states, in the DFT code, 2 runs (224 atoms): 29 to 42 s each on one H200.", "PBEsol single point, with a search for lower electronic states, in the DFT code, 3 runs (224 atoms): 30 to 40 s each on one H100.", "RPBE single point, with a search for lower electronic states, in the DFT code, 5 runs (224 atoms): 32 to 46 s each on one H200."]}